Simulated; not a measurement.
{"formula": "NaCeScCl6", "space_group": "C2/c", "property": "effective masses", "method": {"name": "r²SCAN+U without spin–orbit coupling or phonons, as the bare bands' conductivity masses, averaged over each edge's carriers at 300 K", "program": "The DFT code and BoltzTraP2 26.3.1"}, "notes": ["A carrier's mass is the harmonic mean over directions.", "The distance to the next band is the least at one k-point, among the states within 0.1 eV of the edge.", "A density-of-states mass is that of one band with both spins which would hold as many carriers.", "The moments are held in their order, which a real crystal may have lost at 300 K. Another order, even of nearly the same energy, can halve or double a heavy mass.", "Values are capped at 50 mₑ. A heavier mass is only rough, and the interpolation's noise can make it far too light.", "These masses can depend strongly on the U, and with the same U two codes differed by a quarter in one of our tests. Real carriers in such a crystal may hop as small polarons, which are left out.", "Coordinates of k are in the reciprocal axes of the conventional cell.", "The remaining notes are on the crystal's structure and ground state.", "r²SCAN+U can choose the wrong magnetic order, or give one to a crystal that really has none."], "caution": "Some of these results are doubtful; see the notes after them.", "structure": {"cell": {"a": 6.91, "b": 11.62, "c": 12.365, "beta": 91.04}, "sites": [["Na", "4a", 0, 0, 0], ["Ce", "4e", 0, 0.3457, 0.25], ["Sc", "4e", 0, 0.6577, 0.25], ["Cl", "8f", 0.1513, 0.1791, 0.6322], ["Cl", "8f", 0.1581, 0.4833, 0.6213], ["Cl", "8f", 0.193, 0.1675, 0.1326]], "relaxed_in": "r²SCAN+U (U = 1 eV on Ce)", "starting_structure": "a calculated one from the Alexandria database"}, "values": {"electron_mass_mₑ": 22, "electron_masses_by_direction_mₑ": {"along a": 9.6, "along b": "over 50", "normal to the ab plane": "over 50"}, "electron_density_of_states_mass_mₑ": 11, "effective_density_of_conduction_states_at_300_K_per_cm3": 8.9e+20, "conduction_bottom_at": "near k = (0.54, 0.21, −0.46)", "distance_to_the_next_conduction_band_of_its_spin_eV": 0.0, "distance_to_the_conduction_bottom_of_the_other_spin_eV": 0.46, "hole_mass_mₑ": 9.0, "hole_masses_by_direction_mₑ": {"along b": 4.4, "at 12° from a": 12, "at 12° from the normal to the ab plane": "over 50"}, "hole_density_of_states_mass_mₑ": 5.4, "effective_density_of_valence_states_at_300_K_per_cm3": 3.2e+20, "valence_top_at": "Γ", "distance_to_the_next_valence_band_of_its_spin_eV": 0.0, "distance_to_the_valence_top_of_the_other_spin_eV": "over 3"}, "ground_state": {"method": "r²SCAN+U", "program": "dft", "energy_above_hull_meV_per_atom": 42, "magnetic_order": "ferromagnetic", "kind_of_order_is_decided_in_this_method": false}, "notes_on_the_results": {"notes": ["Electrons, whose edge lies at a point near k = (0.54, 0.21, −0.46): 9.57 mₑ along a, 52 along b and 92 normal to the ab plane, with a harmonic mean of 22.3. Their density-of-states mass, that of one band with both spins which would hold as many carriers as all their valleys do, is 10.8 mₑ. At the edge's own wavevector, the next band of its spin lies 0.03 eV higher. Among the states within 0.1 eV of the edge, that vertical distance falls to zero. The other spin's edge lies about 0.46 eV higher.", "Holes, whose edge lies at Γ: 4.37 mₑ along b, 11.6 at 12° from a and 55 at 12° from the normal to the ab plane, with a harmonic mean of 9.01. Their density-of-states mass, that of one band with both spins which would hold as many carriers as all their valleys do, is 5.42 mₑ. At the edge's own wavevector, the next band of its spin lies 0.04 eV lower. Among the states within 0.1 eV of the edge, that vertical distance falls to zero. The other spin's edge lies about 4.22 eV lower.", "HSE06 puts the conduction bottom at zone-boundary point k = (0.5, 0.5, 0), so the electrons' masses may differ from these.", "The gap of these bands, 0.46 eV, is well under HSE06's, 1.39, so their edges may be other states than the real ones, or have other shapes.", "The conduction band may be cerium's 4f, which r²SCAN misplaces.", "The remaining notes are on the crystal's structure and ground state.", "The crystal's relaxation began in space group P-31c with 18 atoms in the primitive cell, and didn't keep that symmetry.", "The magnetic order is undecided, since the lowest states are too close to rank with confidence.", "The gap depends on the order: in r²SCAN+U and on the same k-points, another state, with opposed spins and no net moment, has a gap that is 0.10 eV wider.", "The crystal has moments on Sc, which has no U, and in our tests on such compounds the gap in r²SCAN+U was typically a third of HSE06's."], "on_the_method": {"known_error": "We have no test on magnets or on bands as narrow as its electrons' and holes', whose masses depend strongly on the functional and the U, and whose real carriers often hop as small polarons."}}, "run_times": {"this_property": ["r²SCAN+U single point with band energies, 5 runs (18 atoms, 96 k-points, spin-polarised): from 88 s (bands at 34 k-points) to 5.6 min (bands at 320 k-points) on 16 vCPUs (Intel Xeon), summing to 16 min.", "BoltzTraP2, band interpolation and Boltzmann transport (18 atoms, 11 bands, 173 irreducible k-points): 5 s on 4 vCPUs (AMD EPYC).", "Together these used 4.4 vCPU-hours."]}}